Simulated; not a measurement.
{"material": "amorphous BeHfO₃ on InGaAs₂", "family": "amorphous insulators on silicon, germanium and other cubic channels", "design": {"channel": "InGaAs2", "host": "Hf", "guest": "Be", "share": 0.5, "nitrogen": 0}, "what": "one cell of amorphous BeHfO₃", "formula": "Be23Hf23O69", "method": "Quenched from the melt with the learned potential PET-MAD, which also gave the vibrations, and relaxed with its cell in r²SCAN (our DFT code). The gap with vibrations is from one snapshot, so its difference from the gap at rest is noisy. A gap is at Γ. It passes over one filled level for every 20 anions, and up to as many empty ones that are spread over fewer than ten atoms. The optical permittivity is from r²SCAN in VASP.", "check_against_measurements": {"summary": "This method failed its check, against internal photoemission from one group on 12 channels and photoemission from seven groups on silicon. Between channels, a change in the insulator's conduction edge over the channel's valence edge was 0.68 eV off (root mean square), where 0.5 was allowed and predicting no change gives 0.70. A change of insulator was 0.69 eV off for electrons, against 0.64, and 0.87 for holes, against 0.92. Without silica, both were about twice as far off as predicting no change. Against internal photoemission, the conduction edges of insulators other than silica lay 0.5 eV too low on silicon, on average, and 0.5 eV too high on germanium. Barriers for holes were 0.7 eV too high on average, and Al₂O₃'s and HfO₂'s on silicon 0.9 to 2.3 eV too high. Nine of the alloy channels weren't compared, SiGe among them. The channel's gap, which the barrier for electrons subtracts, is unchecked, as are the density, the permittivity and the bonds.", "properties": {}}, "caveats": ["By our own rule, a cell is partly crystallised if its cations' strongest Bragg peak is over half a perfect crystal's. Glassy ones have 0.15 to 0.4 of it, and some lie between.", "The hybrid's gaps of these glasses can miss those of real films by about 2 eV either way. Silica's is 9.9 eV against a measured 8.9 (Afanas'ev and Stesmans, 2000)."], "quench_ps": 13.8, "partly_crystallised": false, "density_g_cm3": 7.258, "optical_permittivity_zz": 3.8, "gap_ev": {"r2scan": 4.7, "hse06": 5.831, "dielectric_dependent_pbe0": 6.719, "dielectric_dependent_pbe0_with_vibrations": 6.41}, "cations": {"Be": {"anions_around": 3.565, "median_bond_angstrom": 1.614}, "Hf": {"anions_around": 6.565, "median_bond_angstrom": 2.119}}, "largest_force_left_ev_angstrom": 0.048, "structure_from_learned_potential": {"lattice_angstrom": [[10.764, 0.0, 0.0], [0.0, 10.764, 0.0], [0.0, 0.0, 10.764]], "sites_fractional": [["O", 0.6649, 0.0466, 0.8081], ["O", 0.5981, 0.4885, 0.3355], ["O", 0.2091, 0.6135, 0.4663], ["O", 0.1409, 0.4878, 0.6456], ["Be", 0.3201, 0.0148, 0.4636], ["O", 0.8803, 0.015, 0.9249], ["O", 0.221, 0.9666, 0.562], ["Be", 0.4942, 0.8289, 0.9495], ["Hf", 0.8262, 0.152, 0.8095], ["Be", 0.9878, 0.8434, 0.6834], ["O", 0.4248, 0.4603, 0.6675], ["Be", 0.3905, 0.0827, 0.263], ["Hf", 0.43, 0.2929, 0.758], ["O", 0.427, 0.7451, 0.0475], ["Be", 0.9651, 0.7863, 0.1932], ["O", 0.7322, 0.1364, 0.0818], ["Be", 0.7116, 0.8393, 0.3161], ["Hf", 0.508, 0.4227, 0.4889], ["Be", 0.584, 0.0519, 0.9262], ["Be", 0.9057, 0.5938, 0.3745], ["O", 0.6884, 0.2415, 0.6968], ["O", 0.6924, 0.1361, 0.4667], ["O", 0.4641, 0.9988, 0.4819], ["O", 0.8746, 0.0587, 0.2715], ["Hf", 0.817, 0.2699, 0.5359], ["Hf", 0.1217, 0.6371, 0.9542], ["O", 0.8849, 0.1128, 0.6368], ["O", 0.852, 0.8073, 0.6727], ["O", 0.3276, 0.815, 0.3984], ["O", 0.7836, 0.8846, 0.4386], ["O", 0.7862, 0.3127, 0.3405], ["Be", 0.8767, 0.9769, 0.3914], ["O", 0.819, 0.6491, 0.4799], ["Hf", 0.4988, 0.3006, 0.0586], ["Hf", 0.5799, 0.0807, 0.6204], ["O", 0.6151, 0.6285, 0.1381], ["Hf", 0.2996, 0.5943, 0.6521], ["Hf", 0.2951, 0.4661, 0.1995], ["O", 0.3465, 0.4315, 0.3766], ["O", 0.5908, 0.9351, 0.0143], ["O", 0.6565, 0.9653, 0.2395], ["O", 0.5885, 0.8754, 0.6443], ["O", 0.171, 0.0792, 0.0843], ["O", 0.9843, 0.478, 0.4374], ["Be", 0.7798, 0.281, 0.0657], ["Hf", 0.7363, 0.7355, 0.8089], ["O", 0.5962, 0.7518, 0.351], ["O", 0.8357, 0.5262, 0.2491], ["O", 0.5594, 0.7424, 0.8453], ["O", 0.397, 0.6266, 0.268], ["Hf", 0.0655, 0.0915, 0.5759], ["Hf", 0.1444, 0.8012, 0.4421], ["Hf", 0.9759, 0.3492, 0.2904], ["Hf", 0.7976, 0.9522, 0.0877], ["O", 0.4083, 0.9048, 0.8486], ["Hf", 0.069, 0.0128, 0.941], ["O", 0.1088, 0.4729, 0.2252], ["O", 0.4458, 0.6138, 0.5054], ["O", 0.1625, 0.8633, 0.2502], ["O", 0.0167, 0.6987, 0.3207], ["Be", 0.099, 0.5157, 0.5109], ["Be", 0.5653, 0.6219, 0.2808], ["O", 0.3713, 0.7779, 0.654], ["Be", 0.2009, 0.2108, 0.1315], ["O", 0.8951, 0.3582, 0.7008], ["O", 0.5024, 0.1784, 0.2306], ["O", 0.8035, 0.3119, 0.9196], ["O", 0.4126, 0.9571, 0.1912], ["O", 0.0992, 0.7666, 0.627], ["O", 0.4337, 0.4825, 0.0673], ["O", 0.77, 0.5651, 0.9123], ["O", 0.71, 0.5926, 0.692], ["O", 0.9826, 0.2209, 0.4495], ["Be", 0.5459, 0.9534, 0.1485], ["Be", 0.3451, 0.5844, 0.4025], ["Be", 0.491, 0.6159, 0.0673], ["Hf", 0.6858, 0.158, 0.2726], ["O", 0.6659, 0.346, 0.1429], ["O", 0.796, 0.7911, 0.9762], ["Be", 0.3764, 0.052, 0.8548], ["Hf", 0.0812, 0.0391, 0.2515], ["O", 0.9151, 0.3216, 0.1111], ["Be", 0.075, 0.6129, 0.2056], ["O", 0.2302, 0.0381, 0.8465], ["Be", 0.816, 0.7822, 0.5312], ["O", 0.4683, 0.1443, 0.9488], ["O", 0.5599, 0.3663, 0.8756], ["O", 0.1591, 0.2238, 0.6448], ["Be", 0.7477, 0.5594, 0.559], ["Hf", 0.4926, 0.8098, 0.4938], ["O", 0.1081, 0.8227, 0.9059], ["Be", 0.4879, 0.8267, 0.7477], ["O", 0.2681, 0.0768, 0.344], ["O", 0.9867, 0.6682, 0.0949], ["Hf", 0.7255, 0.4217, 0.7809], ["O", 0.1068, 0.2275, 0.2379], ["O", 0.9882, 0.9247, 0.1156], ["O", 0.8135, 0.7926, 0.2102], ["O", 0.3133, 0.2949, 0.1219], ["Hf", 0.2271, 0.872, 0.752], ["O", 0.4267, 0.1071, 0.7248], ["O", 0.0169, 0.2137, 0.8887], ["O", 0.6953, 0.4248, 0.5513], ["Be", 0.715, 0.431, 0.2686], ["Hf", 0.3269, 0.7921, 0.2001], ["Be", 0.9568, 0.3375, 0.9731], ["O", 0.0446, 0.4651, 0.922], ["O", 0.2131, 0.6404, 0.1182], ["O", 0.2503, 0.6558, 0.8202], ["Hf", 0.7918, 0.6316, 0.0893], ["O", 0.4877, 0.2565, 0.5641], ["O", 0.0454, 0.9672, 0.7303], ["O", 0.2751, 0.3388, 0.8383], ["O", 0.0193, 0.9577, 0.4286], ["Hf", 0.104, 0.3457, 0.7696]]}, "structure_after_r2scan": {"lattice_angstrom": [[10.663, -0.268, -0.153], [-0.268, 10.846, -0.116], [-0.153, -0.116, 10.726]], "sites_fractional": [["O", 0.6644, 0.0606, 0.8218], ["O", 0.5936, 0.4846, 0.3279], ["O", 0.2081, 0.6106, 0.4697], ["O", 0.1362, 0.4866, 0.6443], ["Be", 0.3277, 0.0102, 0.4739], ["O", 0.8844, 0.0226, 0.9312], ["O", 0.2311, 0.9722, 0.5747], ["Be", 0.4932, 0.8335, 0.9512], ["Hf", 0.8325, 0.157, 0.8139], ["Be", 0.988, 0.8441, 0.6847], ["O", 0.404, 0.4453, 0.6424], ["Be", 0.3982, 0.0787, 0.2838], ["Hf", 0.3776, 0.2798, 0.7225], ["O", 0.4232, 0.7566, 0.0528], ["Be", 0.9703, 0.7889, 0.1857], ["O", 0.7173, 0.1335, 0.0782], ["Be", 0.7162, 0.8335, 0.3157], ["Hf", 0.5007, 0.4096, 0.476], ["Be", 0.605, 0.0723, 0.9598], ["Be", 0.9006, 0.5869, 0.3701], ["O", 0.7046, 0.237, 0.687], ["O", 0.7097, 0.1274, 0.4746], ["O", 0.4715, 0.9919, 0.4901], ["O", 0.885, 0.0537, 0.2702], ["Hf", 0.8304, 0.2772, 0.5358], ["Hf", 0.1207, 0.6433, 0.9513], ["O", 0.9093, 0.1317, 0.646], ["O", 0.8509, 0.8027, 0.6744], ["O", 0.3269, 0.8124, 0.4034], ["O", 0.7933, 0.8794, 0.4397], ["O", 0.7842, 0.3096, 0.3316], ["Be", 0.8855, 0.9752, 0.3921], ["O", 0.8193, 0.6432, 0.4782], ["Hf", 0.4907, 0.3258, 0.0186], ["Hf", 0.5843, 0.0857, 0.6318], ["O", 0.6088, 0.6344, 0.1358], ["Hf", 0.3018, 0.5927, 0.6523], ["Hf", 0.2918, 0.4677, 0.1898], ["O", 0.338, 0.4302, 0.3698], ["O", 0.5938, 0.9339, 0.0182], ["O", 0.6606, 0.9562, 0.2424], ["O", 0.5962, 0.8693, 0.6568], ["O", 0.1803, 0.0759, 0.0888], ["O", 0.9757, 0.47, 0.4354], ["Be", 0.7669, 0.2797, 0.0613], ["Hf", 0.7245, 0.7347, 0.8029], ["O", 0.5974, 0.7485, 0.3534], ["O", 0.8278, 0.5273, 0.2415], ["O", 0.548, 0.7375, 0.8495], ["O", 0.3936, 0.6258, 0.2694], ["Hf", 0.0786, 0.0974, 0.5783], ["Hf", 0.1421, 0.7957, 0.4424], ["Hf", 0.9798, 0.3404, 0.2855], ["Hf", 0.7984, 0.9507, 0.0876], ["O", 0.4096, 0.9057, 0.8496], ["Hf", 0.0734, 0.0067, 0.9425], ["O", 0.1041, 0.4731, 0.2203], ["O", 0.4497, 0.6117, 0.5066], ["O", 0.1582, 0.8596, 0.2511], ["O", 0.0173, 0.6895, 0.3222], ["Be", 0.094, 0.5143, 0.5102], ["Be", 0.562, 0.6194, 0.2787], ["O", 0.37, 0.7778, 0.6527], ["Be", 0.2124, 0.2087, 0.1328], ["O", 0.8996, 0.3745, 0.7009], ["O", 0.5086, 0.1759, 0.2809], ["O", 0.7972, 0.3148, 0.9154], ["O", 0.4152, 0.9581, 0.2014], ["O", 0.0938, 0.7697, 0.6239], ["O", 0.4196, 0.4993, 0.0492], ["O", 0.7601, 0.5659, 0.9045], ["O", 0.6931, 0.5906, 0.6833], ["O", 0.9959, 0.2218, 0.4508], ["Be", 0.5453, 0.9435, 0.1515], ["Be", 0.3435, 0.5799, 0.4034], ["Be", 0.4842, 0.6296, 0.0585], ["Hf", 0.6839, 0.1445, 0.2872], ["O", 0.6539, 0.3581, 0.1178], ["O", 0.7916, 0.7916, 0.9724], ["Be", 0.3896, 0.054, 0.8681], ["Hf", 0.089, 0.039, 0.2543], ["O", 0.9084, 0.3152, 0.1099], ["Be", 0.0693, 0.6107, 0.2011], ["O", 0.2387, 0.042, 0.8542], ["Be", 0.8187, 0.7762, 0.5304], ["O", 0.4744, 0.1421, 0.9676], ["O", 0.542, 0.3596, 0.8397], ["O", 0.1897, 0.2323, 0.6551], ["Be", 0.7406, 0.5558, 0.554], ["Hf", 0.4986, 0.8053, 0.4987], ["O", 0.108, 0.8239, 0.9008], ["Be", 0.4854, 0.8253, 0.7513], ["O", 0.2706, 0.0723, 0.3569], ["O", 0.9836, 0.6696, 0.0915], ["Hf", 0.7172, 0.4207, 0.7703], ["O", 0.1156, 0.2282, 0.2353], ["O", 0.9928, 0.9225, 0.111], ["O", 0.8184, 0.7931, 0.2085], ["O", 0.3227, 0.2986, 0.118], ["Hf", 0.2322, 0.8788, 0.7501], ["O", 0.4316, 0.1062, 0.7328], ["O", 0.0172, 0.2248, 0.8913], ["O", 0.6937, 0.4173, 0.5473], ["Be", 0.7086, 0.4281, 0.2574], ["Hf", 0.3243, 0.7922, 0.2069], ["Be", 0.9512, 0.3407, 0.9745], ["O", 0.0393, 0.4689, 0.9245], ["O", 0.2088, 0.6428, 0.1179], ["O", 0.2485, 0.6527, 0.8205], ["Hf", 0.7847, 0.6316, 0.0851], ["O", 0.4844, 0.2453, 0.557], ["O", 0.0491, 0.9707, 0.7296], ["O", 0.2724, 0.3573, 0.8517], ["O", 0.0284, 0.9613, 0.4336], ["Hf", 0.0993, 0.3575, 0.7777]]}, "run_times": ["r²SCAN and HSE06 on the channel's crystal in our DFT code (8 atoms): 279 s on 16 vCPUs (AMD EPYC).", "melt, quench and vibrations of the glass with PET-MAD, 6 runs (115 atoms): 3,082 to 3,896 s each on 4 vCPUs (AMD EPYC).", "r²SCAN relaxation of the glass in our DFT code, 6 runs (115 atoms): 161 to 520 s each on 16 vCPUs (AMD EPYC, Intel Xeon).", "levels of the glass in our DFT code, once with HSE06 and twice with dielectric-dependent PBE0, 6 runs (115 atoms): 367 to 739 s each on 16 vCPUs (AMD EPYC, Intel Xeon).", "melt and quench of the insulator on the channel with PET-MAD, 10 runs (260 atoms): 1,056 to 2,362 s each on 16 vCPUs (AMD EPYC).", "r²SCAN relaxation of the stack in our DFT code, 10 runs (260 atoms): 331 to 962 s each on 16 vCPUs (AMD EPYC, Intel Xeon)."]}